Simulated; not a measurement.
{"formula": "SiAsSe3", "space_group": "R-3", "property": "Seebeck coefficient against doping and temperature", "of": {"carriers": "electrons"}, "method": {"name": "Boltzmann equation at a constant relaxation time, on r²SCAN's bands with spin–orbit coupling and without rVV10", "program": "The DFT code and BoltzTraP2 26.3.1", "known_error": "In our only tests with gaps over 1 eV in r²SCAN, on three oxides and TiCoSb, whose gaps reach 2.2 eV, it fell short of all 14 measured coefficients, typically by a third."}, "notes": ["BoltzTraP2 interpolated the bands from 440 k-points that symmetry leaves distinct, and misses further points near the edges by about 1 meV.", "Each mass is that of one parabolic band with as many electrons and the same conductivity or Seebeck coefficient.", "The values without an axis are for grains of all orientations side by side.", "While one sign of carrier conducts, the coefficient depends on how the relaxation time changes with energy, and not on its length. The second set of values has scattering in proportion to the density of states, which in doped crystals missed measurements by more, nearly always falling short, and sometimes had the wrong sign.", "The highest power factor is sought among the dopings of 10¹⁷ to 10²¹ per cm³ that give the coefficient the carriers' own sign, and leave the Fermi level within 0.5 eV of the gap.", "Doping only moves the Fermi level in the static crystal's bands, which is crude at 10²¹ per cm³. Phonon drag and polarons are left out, and whether the crystal can be so doped or so heated isn't calculated.", "The remaining notes are on the crystal's structure and ground state.", "The gap in r²SCAN+rVV10 is typically 20 to 30% too narrow, by our tests."], "caution": "Some of these results are doubtful; see the notes after them.", "structure": {"cell": {"a": 6.425, "c": 21.658}, "sites": [["As", "6c", 0, 0, 0.1943], ["Si", "6c", 0, 0, 0.447], ["Se", "18f", -0.0115, 0.3287, 0.5893]], "relaxed_in": "r²SCAN+rVV10", "starting_structure": "a guess, made by putting other elements into a known structure and scaling its cell"}, "values": {"net_doping_per_cm3": [1e+18, 1e+19, 1e+20, 1e+21], "seebeck_coefficient_microvolt_per_K": {"300 K": [-572, -375, -188, -62], "600 K": [-669, -471, -277, -109], "900 K": [-718, -524, -327, -143]}, "seebeck_coefficient_with_scattering_by_density_of_states_microvolt_per_K": {"300 K": [-510, -314, -131, -18], "600 K": [-601, -403, -210, -53], "900 K": [-645, -459, -263, -86]}, "seebeck_coefficient_by_axis_microvolt_per_K": {"a": {"300 K": [-572, -375, -189, -64], "600 K": [-670, -473, -279, -110], "900 K": [-721, -525, -329, -145]}, "c": {"300 K": [-572, -375, -188, -58], "600 K": [-666, -468, -274, -107], "900 K": [-711, -520, -324, -140]}}, "conductivity_over_relaxation_time_1e18_per_ohm_m_s": {"300 K": [0.049, 0.49, 4.7, 34], "600 K": [0.039, 0.39, 3.8, 30], "900 K": [0.031, 0.31, 3.0, 25]}, "conductivity_over_relaxation_time_by_axis_1e18_per_ohm_m_s": {"a": {"300 K": [0.051, 0.51, 4.9, 36], "600 K": [0.041, 0.41, 4.0, 32], "900 K": [0.033, 0.33, 3.2, 27]}, "c": {"300 K": [0.045, 0.45, 4.3, 30], "600 K": [0.036, 0.36, 3.4, 26], "900 K": [0.028, 0.28, 2.7, 22]}}, "undoped_seebeck_coefficient_microvolt_per_K": {"900 K": 46}, "undoped_seebeck_coefficient_with_scattering_by_density_of_states_microvolt_per_K": {"900 K": 503}, "undoped_seebeck_coefficient_by_axis_microvolt_per_K": {"a": {"900 K": -196}, "c": {"900 K": 334}}, "undoped_conductivity_over_relaxation_time_1e18_per_ohm_m_s": {"900 K": 0.0029}, "undoped_conductivity_over_relaxation_time_by_axis_1e18_per_ohm_m_s": {"a": {"900 K": 0.0023}, "c": {"900 K": 0.0039}}, "undoped_carriers_of_each_sign_per_cm3": {"900 K": 4.2e+16}, "fermi_level_above_the_conduction_band_bottom_eV": {"300 K": [-0.11, -0.05, 0.02, 0.15], "600 K": [-0.28, -0.16, -0.03, 0.13], "900 K": [-0.48, -0.3, -0.12, 0.1]}, "conductivity_mass_in_electron_masses": {"300 K": [0.57, 0.57, 0.6, 0.83], "600 K": [0.72, 0.72, 0.74, 0.94], "900 K": [0.91, 0.91, 0.93, 1.1]}, "seebeck_mass_in_electron_masses": {"300 K": [1.8, 1.8, 1.9, 2.1], "600 K": [2.0, 2.0, 2.0, 2.0], "900 K": [2.0, 2.0, 2.0, 1.9]}, "highest_power_factor_over_relaxation_time_1e10_W_per_m_K2_s": {"300 K": 18, "600 K": 40, "900 K": 54}, "doping_at_that_power_factor_per_cm3": {"300 K": 2e+20, "600 K": 5e+20, "900 K": 7e+20}, "seebeck_coefficient_at_that_power_factor_microvolt_per_K": {"300 K": -138, "600 K": -160, "900 K": -175}, "gap_of_these_bands_eV": 1.37}, "ground_state": {"method": "r²SCAN+rVV10", "program": "dft", "energy_above_hull_meV_per_atom": 66, "magnetic_order": "none"}, "notes_on_the_results": {"notes": ["The bands have a gap of 1.37 eV, against a gap of 1.39 eV without spin–orbit coupling.", "Within 0.3 eV of their bottom, the conduction bands have minima at a point near k = (0.29, 0.24, 0.22) (6 valleys), at the zone-boundary point k = (0, 0, 1.5) (one valley, 0.14 eV higher) and at a point near k = (0.61, −0.33, 0.4) (6 valleys, 0.26 eV higher). Here k is in the reciprocal axes of the conventional cell. Valleys with a barrier of under 15 meV between them count as one.", "At 900 K and light doping, the undoped crystal's own electrons and holes shrink the second set's values, which then hang on the gap.", "The undoped values hang on the gap, and the coefficient above all on the assumption that electrons and holes have the same relaxation time. At 900 K they hold only for a perfect crystal, since a real one's defects can outnumber so few carriers. At 300 and 600 K the gap is too wide for the sums to give them.", "The remaining notes are on the crystal's structure and ground state.", "The crystal's relaxation moved far from the starting structure."]}, "run_times": {"this_property": ["r²SCAN single point, 2 runs (10 atoms): 8 s (50 k-points) and 15 s (196 k-points) on 4 vCPUs (AMD EPYC).", "r²SCAN single point with band energies, 3 runs (10 atoms, 50 k-points): from 12 s (bands at 49 k-points) to 16 s (bands at 64 k-points) on 4 vCPUs (AMD EPYC), summing to 42 s.", "r²SCAN+SOC single point with band energies, 3 runs (10 atoms, 50 k-points): from 16 s (bands at 35 k-points) to 57 s (bands at 231 k-points) on 16 vCPUs (AMD EPYC), summing to 2.2 min.", "BoltzTraP2, band interpolation and Boltzmann transport (10 atoms, 8 bands, 440 irreducible k-points): 6 s on 4 vCPUs (AMD EPYC).", "BoltzTraP2, band interpolation and search for valleys (10 atoms, 8 bands, 440 irreducible k-points): 3 s on 4 vCPUs (AMD EPYC).", "Together these used 40 vCPU-minutes."]}}